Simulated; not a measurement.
{"material": "amorphous SiO₂/largely crystalline HfO₂ with an oxide layer of 75% Al and 25% Lu", "family": "dipole layers between amorphous silica and largely crystalline hafnia", "design": {"dopant": "Al", "codopant": "Lu", "share": 25}, "added_cations_1e14_per_cm2": {"Al": 5.44, "Lu": 1.81}, "method": "Learned potentials made this structure. NEP89 quenched the two films, and PET-MAD relaxed them, and then, with every mass set to 25 u, melted the middle of the stack at 5000 K, held it at 3200 K for 4.5 ps, cooled it to 1400 K in 9 ps and then to 100 K, and relaxed it. r²SCAN at 500 eV (PAW, Γ point, dipole correction) then relaxed it for up to 12 steps, towards 0.12 eV/Å. Atoms tagged 0 stayed where the potentials put them, and those tagged 2 moved as one body. The undoped stacks' and crystalline oxides' values were calculated beforehand in the DFT code, with the same PAW files. A threshold shift is the vacuum step of a blank, which is the same stack with a layer of HfO₂, less this stack's.", "check_against_measurements": "This method missed its check: for six elements, differences between mean shifts were 0.32 V off, where 0.25 was allowed and predicting no change gives 0.44. That supports a large change's direction, and not its size. The other quantities are unchecked. Measured with Al alone, in other stacks: +40 mV for each 10¹⁴/cm² (Suarez-Segovia et al., IEEE Electron Device Letters), and +0.12 V for 0.56 nm of its oxide (Zheng et al., IEEE Transactions on Electron Devices, 2022). No measured shift was compared for Lu.", "limits": "There is no silicon channel, gate metal or fixed charge, and the layer was put at the interface by hand. The potentials have no explicit long-range electrostatics. PET-MAD's energies favour large dipoles more than r²SCAN's do, so it probably exaggerates differences between layers. The slab's free faces can set its gap. The melt's height is fixed by an assumed volume for each oxide, which the added thickness mostly repeats.", "note": "This is one small glass. Its step scatters from glass to glass by 0.6 to 1.2 V, depending on the layer, so only the mean of many is a prediction. A state's shares are as the DFT code divides it among the atoms, and another division would give other shares.", "zero_of_the_shifts": "The blank only adds HfO₂ to HfO₂, which should shift nothing, yet its vacuum step lies 0.26 ± 0.05 V from that of the stack with no layer, for an unknown cause. So the zero of these shifts is unsure by about that much, and those from the blank were mostly more negative than the measured ones. This layer's mean shift is negative from the blank and positive from the stack with no layer, so the calculation doesn't show which way it moves a threshold.", "threshold_shift_of_all_cells_V": {"mean": -0.041, "standard_error": 0.077, "cells": 127, "mean_from_the_stack_with_no_layer": 0.223}, "r2SCAN": {"vacuum_step_hafnia_less_silica_eV": -1.771, "slab_gap_eV": 3.976, "highest_filled_state_shares": {"Si": 0.03, "O": 0.95, "Hf": 0.01, "Al": 0.01, "Lu": 0.0}, "lowest_empty_state_shares": {"Si": 0.0, "O": 0.39, "Hf": 0.61, "Al": 0.0, "Lu": 0.0}, "threshold_shift_V": 0.92, "largest_force_left_eV_per_angstrom": 0.052, "dopants": {"Al": {"effective_coordination_number": 3.95, "oxygen_bond_angstrom": 1.783, "share_of_its_oxygens_on_Si": 0.29, "share_of_its_oxygens_on_Hf": 0.53}, "Lu": {"effective_coordination_number": 4.57, "oxygen_bond_angstrom": 2.165, "share_of_its_oxygens_on_Si": 0.1, "share_of_its_oxygens_on_Hf": 0.8}}, "Si_O_Si_bridges": 44, "oxygens_on_one_Si": 8, "O_O_bonds": 0}, "structure_from_the_learned_potentials": {"cell_angstrom": [10.5, 10.5, 29.0], "elements": "Si O Si O O O O O O Si O O O O Si Si O Si O Si O O O O Si O Si Si O O Si O O Si Si Si O O O Si O Si O O O Si Si Si Si O O O O O O O O O O O Si Si O O Si O O Si O O O O O O O Hf Hf O O Hf O O O Hf O O Hf O Hf O O Hf O Hf O O Hf Hf O O Hf O O Hf O O O O Hf Hf Hf O O O O O Hf O Hf O O O O O O O O Hf Hf O O O Hf Hf Hf O O O O O O Hf Hf O O Al O Al O Lu O O Al Al O O O O O O Al O Lu Al", "tags": "00010100001101010001111001111001111101100101001000011001000111011110001111212111112121212121211111221211212122221112212222211211122122121222122211111111111111111111", "positions_angstrom": [[9.522, 5.212, 6.644], [1.116, 10.161, 7.854], [8.882, 2.516, 6.637], [2.807, 8.976, 11.99], [2.77, 6.05, 5.811], [8.195, 3.012, 12.83], [8.828, 3.955, 5.86], [6.67, 3.954, 9.21], [2.35, 8.626, 5.929], [1.227, 9.735, 6.264], [8.004, 9.064, 13.279], [9.34, 5.396, 12.803], [7.623, 1.512, 6.37], [4.263, 8.44, 10.087], [9.323, 7.994, 6.583], [3.39, 4.449, 9.383], [2.025, 3.406, 5.549], [4.542, 7.228, 9.094], [2.175, 1.933, 7.599], [2.792, 9.092, 10.388], [8.34, 1.044, 11.01], [0.976, 1.841, 9.883], [2.178, 2.564, 12.368], [5.944, 7.46, 8.275], [6.15, 8.318, 6.895], [3.807, 9.951, 14.04], [8.812, 6.064, 11.386], [10.43, 8.144, 9.612], [2.74, 0.071, 9.698], [8.635, 5.38, 8.011], [1.447, 2.0, 6.142], [7.252, 9.238, 10.709], [6.142, 2.294, 11.168], [7.026, 8.446, 12.132], [9.6, 3.795, 12.858], [1.384, 2.949, 11.018], [1.71, 0.561, 5.421], [4.237, 3.108, 9.653], [5.481, 8.511, 12.554], [3.375, 7.465, 6.379], [9.518, 6.581, 5.801], [7.36, 1.781, 12.111], [7.717, 8.217, 6.476], [4.29, 5.764, 9.75], [3.365, 7.484, 8.005], [2.111, 4.739, 6.525], [8.318, 8.692, 14.865], [8.258, 4.146, 8.986], [6.875, 0.624, 7.536], [3.033, 4.495, 7.82], [9.944, 7.774, 8.089], [6.741, 1.023, 13.382], [6.715, 1.246, 17.798], [5.924, 9.937, 6.988], [8.842, 2.826, 8.235], [9.814, 9.58, 10.06], [4.935, 7.755, 5.924], [0.576, 4.932, 7.023], [10.242, 9.147, 5.895], [1.523, 8.218, 9.842], [8.34, 10.233, 10.028], [5.776, 2.681, 9.645], [5.98, 1.523, 8.528], [9.866, 7.027, 10.649], [3.951, 8.66, 13.134], [8.634, 4.741, 10.447], [7.466, 6.883, 11.79], [1.67, 0.915, 8.752], [10.326, 1.927, 6.265], [8.086, 10.448, 8.381], [2.066, 4.249, 10.291], [3.659, 7.267, 13.898], [6.319, 9.261, 18.457], [3.492, 9.158, 18.391], [1.429, 4.689, 23.574], [6.601, 1.382, 15.329], [8.434, 6.134, 22.044], [1.388, 8.896, 19.814], [8.595, 8.851, 19.271], [10.254, 7.643, 19.374], [0.243, 8.686, 17.644], [1.414, 1.136, 19.918], [6.677, 2.299, 21.568], [10.22, 2.376, 19.339], [1.422, 2.246, 23.511], [6.751, 6.377, 17.789], [3.178, 3.542, 23.15], [1.382, 6.345, 19.89], [6.679, 3.549, 23.155], [1.409, 3.619, 19.4], [4.932, 9.94, 23.571], [3.126, 2.578, 19.402], [10.176, 7.541, 21.553], [1.509, 10.24, 18.267], [8.334, 1.115, 19.826], [10.168, 0.783, 18.014], [8.286, 10.395, 17.983], [4.872, 0.098, 18.094], [6.682, 10.268, 21.757], [8.435, 9.946, 23.568], [6.691, 2.561, 19.427], [3.182, 5.013, 21.759], [2.71, 4.482, 14.707], [6.859, 7.625, 19.423], [10.179, 10.268, 21.747], [1.705, 6.809, 15.964], [3.177, 2.292, 21.563], [10.079, 6.197, 17.959], [4.932, 0.883, 22.049], [10.182, 8.795, 23.137], [1.43, 0.88, 22.036], [10.171, 2.295, 21.557], [4.851, 0.457, 16.139], [7.854, 9.887, 15.977], [8.421, 6.344, 19.885], [8.43, 2.253, 23.52], [4.932, 6.131, 22.047], [8.547, 3.608, 19.544], [3.183, 8.794, 23.141], [6.692, 7.547, 21.562], [3.186, 7.54, 21.558], [3.184, 10.264, 21.75], [4.926, 4.692, 23.579], [7.368, 7.416, 15.114], [3.202, 6.263, 18.123], [1.432, 7.498, 23.506], [4.969, 1.179, 19.85], [3.017, 7.611, 19.534], [8.444, 5.021, 18.093], [8.442, 7.503, 23.519], [6.681, 5.019, 21.765], [2.782, 2.053, 15.147], [8.43, 0.887, 22.042], [1.431, 6.126, 22.04], [4.915, 5.171, 18.202], [4.925, 2.249, 23.524], [4.83, 3.756, 19.704], [4.937, 7.499, 23.517], [8.431, 4.697, 23.575], [10.181, 5.013, 21.754], [5.01, 6.652, 19.848], [6.687, 8.796, 23.147], [10.177, 3.543, 23.146], [1.433, 9.94, 23.561], [8.401, 1.997, 15.729], [3.121, 6.2, 15.122], [3.038, 1.155, 17.977], [3.894, 3.502, 15.75], [10.204, 3.536, 17.443], [6.65, 5.589, 15.401], [1.896, 9.874, 16.149], [6.6, 3.934, 17.919], [3.205, 0.319, 15.366], [0.83, 8.36, 15.988], [10.448, 3.361, 11.596], [4.602, 5.513, 16.031], [8.463, 4.774, 16.016], [0.001, 3.409, 14.26], [3.446, 3.723, 17.503], [9.904, 8.477, 15.019], [9.45, 3.327, 15.84], [5.561, 3.108, 15.283], [1.408, 5.135, 17.825], [1.881, 3.071, 13.997]]}, "structure_after_r2SCAN": {"cell_angstrom": [10.5, 10.5, 29.0], "elements": "Si O Si O O O O O O Si O O O O Si Si O Si O Si O O O O Si O Si Si O O Si O O Si Si Si O O O Si O Si O O O Si Si Si Si O O O O O O O O O O O Si Si O O Si O O Si O O O O O O O Hf Hf O O Hf O O O Hf O O Hf O Hf O O Hf O Hf O O Hf Hf O O Hf O O Hf O O O O Hf Hf Hf O O O O O Hf O Hf O O O O O O O O Hf Hf O O O Hf Hf Hf O O O O O O Hf Hf O O Al O Al O Lu O O Al Al O O O O O O Al O Lu Al", "tags": "00010100001101010001111001111001111101100101001000011001000111011110001111212111112121212121211111221211212122221112212222211211122122121222122211111111111111111111", "positions_angstrom": [[9.522, 5.212, 6.644], [1.116, 10.161, 7.854], [8.882, 2.516, 6.637], [2.777, 8.866, 11.936], [2.77, 6.05, 5.811], [8.195, 2.984, 12.795], [8.828, 3.955, 5.86], [6.67, 3.954, 9.21], [2.35, 8.626, 5.929], [1.227, 9.735, 6.264], [8.033, 8.987, 13.141], [9.351, 5.364, 12.782], [7.623, 1.512, 6.37], [4.273, 8.485, 10.031], [9.323, 7.994, 6.583], [3.39, 4.455, 9.379], [2.025, 3.406, 5.549], [4.542, 7.228, 9.094], [2.175, 1.933, 7.599], [2.784, 9.081, 10.349], [8.358, 1.031, 10.956], [0.92, 1.845, 9.827], [2.193, 2.47, 12.252], [5.944, 7.46, 8.275], [6.15, 8.318, 6.895], [3.873, 9.842, 13.914], [8.841, 6.032, 11.355], [10.44, 8.126, 9.604], [2.72, 0.088, 9.726], [8.635, 5.38, 8.011], [1.447, 2.0, 6.142], [7.255, 9.203, 10.623], [6.147, 2.29, 11.153], [7.034, 8.38, 12.018], [9.608, 3.761, 12.803], [1.376, 2.934, 10.95], [1.71, 0.561, 5.421], [4.236, 3.115, 9.649], [5.492, 8.408, 12.427], [3.375, 7.465, 6.379], [9.518, 6.581, 5.801], [7.378, 1.748, 12.051], [7.717, 8.217, 6.476], [4.276, 5.776, 9.766], [3.365, 7.484, 8.005], [2.111, 4.739, 6.525], [8.375, 8.547, 14.692], [8.258, 4.146, 8.986], [6.875, 0.624, 7.536], [3.033, 4.495, 7.82], [9.944, 7.774, 8.089], [6.793, 0.905, 13.274], [6.76, 1.095, 17.59], [5.924, 9.937, 6.988], [8.842, 2.826, 8.235], [9.832, 9.559, 10.066], [4.935, 7.755, 5.924], [0.576, 4.932, 7.023], [10.242, 9.147, 5.895], [1.535, 8.201, 9.783], [8.36, 10.209, 9.999], [5.773, 2.684, 9.635], [5.98, 1.523, 8.528], [9.903, 6.996, 10.64], [3.974, 8.549, 13.017], [8.664, 4.704, 10.44], [7.464, 6.816, 11.689], [1.67, 0.915, 8.752], [10.326, 1.927, 6.265], [8.086, 10.448, 8.381], [2.05, 4.254, 10.264], [3.698, 7.139, 13.749], [6.368, 9.112, 18.26], [3.542, 9.004, 18.175], [1.48, 4.558, 23.343], [6.639, 1.258, 15.208], [8.486, 6.004, 21.813], [1.432, 8.742, 19.582], [8.642, 8.698, 19.064], [10.297, 7.498, 19.142], [0.249, 8.564, 17.421], [1.473, 0.991, 19.698], [6.729, 2.168, 21.337], [10.282, 2.241, 19.123], [1.474, 2.115, 23.28], [6.802, 6.225, 17.58], [3.229, 3.411, 22.919], [1.429, 6.196, 19.651], [6.73, 3.418, 22.924], [1.47, 3.473, 19.188], [4.984, 9.809, 23.34], [3.182, 2.433, 19.171], [10.227, 7.41, 21.322], [1.552, 10.095, 18.056], [8.381, 0.97, 19.612], [10.224, 0.653, 17.814], [8.352, 10.248, 17.787], [4.923, -0.063, 17.904], [6.734, 10.138, 21.526], [8.486, 9.816, 23.337], [6.744, 2.415, 19.205], [3.234, 4.882, 21.528], [2.736, 4.362, 14.547], [6.91, 7.478, 19.197], [10.23, 10.137, 21.516], [1.745, 6.676, 15.799], [3.228, 2.161, 21.332], [10.113, 6.057, 17.728], [4.984, 0.752, 21.817], [10.234, 8.664, 22.906], [1.481, 0.749, 21.805], [10.222, 2.164, 21.326], [4.899, 0.327, 15.968], [7.91, 9.704, 15.82], [8.472, 6.196, 19.665], [8.482, 2.122, 23.289], [4.984, 6.0, 21.816], [8.597, 3.463, 19.326], [3.235, 8.663, 22.91], [6.744, 7.416, 21.331], [3.237, 7.409, 21.327], [3.236, 10.134, 21.519], [4.978, 4.561, 23.348], [7.444, 7.251, 14.912], [3.264, 6.109, 17.899], [1.483, 7.368, 23.275], [5.014, 1.038, 19.635], [3.071, 7.456, 19.301], [8.483, 4.882, 17.887], [8.493, 7.372, 23.288], [6.733, 4.888, 21.534], [2.825, 1.935, 14.992], [8.481, 0.756, 21.811], [1.483, 5.995, 21.809], [4.98, 5.025, 17.994], [4.976, 2.118, 23.293], [4.886, 3.618, 19.494], [4.989, 7.368, 23.286], [8.483, 4.566, 23.344], [10.232, 4.882, 21.523], [5.06, 6.506, 19.628], [6.739, 8.666, 22.916], [10.229, 3.412, 22.915], [1.484, 9.809, 23.33], [8.467, 1.803, 15.619], [3.16, 6.071, 14.961], [3.087, 1.0, 17.754], [3.949, 3.384, 15.556], [10.262, 3.395, 17.258], [6.702, 5.415, 15.138], [1.929, 9.736, 15.949], [6.652, 3.778, 17.704], [3.245, 0.21, 15.219], [0.868, 8.222, 15.781], [10.456, 3.36, 11.543], [4.653, 5.358, 15.824], [8.492, 4.592, 15.812], [0.036, 3.3, 14.158], [3.512, 3.569, 17.305], [9.963, 8.329, 14.79], [9.486, 3.149, 15.688], [5.615, 2.978, 15.091], [1.448, 5.002, 17.619], [1.898, 2.953, 13.876]]}, "run_times": ["melt and quench of 2 cells with the learned potential PET-MAD, 64 runs (164 atoms): 2,126 to 6,002 s each on 4 vCPUs (AMD EPYC, Intel Xeon).", "r²SCAN relaxation, 128 runs (164 atoms): 113 to 1,000 s each on 16 vCPUs (AMD EPYC, Intel Xeon).", "HSE06 single point, 4 runs (164 atoms): 379 to 558 s each on 16 vCPUs (AMD EPYC)."]}